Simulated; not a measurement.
{"formula": "BaLaAgTe3", "space_group": "P2_1/m", "property": "orbital make-up of the electronic states", "method": {"name": "r²SCAN+rVV10, with Löwdin's projections of the states", "program": "our DFT code", "known_error": "In our tests on 61 crystals, our DFT code and VASP agreed within 0.05 eV on a centre and 1 point on a share nine times in ten, but another choice of orbitals often changes a share by 10 to 60% of itself, and typically moves a centre by 0.1 eV, or by 0.3 for an early metal's d and 0.7 for a metal's p."}, "notes": ["Our DFT code projects the states on free atoms' orbitals, made orthogonal by Löwdin's method, and our own script averages over energy, so counts and shares are approximate.", "A shell's centre is the mean energy of the middle 80% of its filled states, over all its element's atoms, and its marks are the means around their 10% and 90% points. Its count includes its share of the bonds, so a formally empty shell has one too.", "Energies are from the valence-band top, and states are counted down to −12 eV, or −17 for Ba 5p, La 5d, Te 5s and Te 5p. A shell may have gaps between its marks, so its centre is a mean and needn't be a level. Weight in a distant band can pull a mark far out, and the centre too.", "The shares of the highest filled and the lowest empty state are means over any states that are degenerate with them. Those within 0.3 eV can differ, since a flatter band nearby can outweigh that state.", "The rest of the states lies in shells that aren't named, such as most elements' outer s, or in no orbital, as between the atoms. Most metals' empty p shells aren't projected on, so their neighbours' counts and shares take in part of that weight.", "The empty d shell of Ba is projected on for the shares, and not for the counts.", "The d shells of Ba and La are wide enough to take in part of the neighbours' states, so their weight in the filled states can be too high.", "The f shell of La is empty in the free atom, so its count is mixed in from other states, and its weight in the filled states depends much on the projection.", "r²SCAN puts the empty f levels of La too low, so their share of the lowest empty states can be too high.", "These states are calculated without spin–orbit coupling, which would split Ba 5p and Te 5p.", "The remaining notes are on the crystal's structure and ground state.", "r²SCAN+rVV10 puts Cu's and Ag's filled d levels too high, so such a compound's gap is typically 0.6 to 1.1 eV too narrow, and can close.", "With spin–orbit coupling a gap in r²SCAN+rVV10 is usually too narrow, so it needn't be nearer the real one than the gap without."], "values": {"filled_shells": {"Ag 4d": {"electrons_per_atom": 9.9, "centre_eV": -3.95, "lower_mark_eV": -4.5, "upper_mark_eV": -2.4}, "Ba 5p": {"electrons_per_atom": 6.0, "centre_eV": -13.28, "lower_mark_eV": -13.4, "upper_mark_eV": -12.8}, "La 5d": {"electrons_per_atom": 1.9, "centre_eV": null, "lower_mark_eV": null, "upper_mark_eV": -1.1}, "La 4f": {"electrons_per_atom": 0.2, "centre_eV": -1.19, "lower_mark_eV": -3.5, "upper_mark_eV": -0.4}, "Te 5s": {"electrons_per_atom": 1.8, "centre_eV": -10.35, "lower_mark_eV": -10.8, "upper_mark_eV": -9.3}, "Te 5p": {"electrons_per_atom": 4.9, "centre_eV": -1.87, "lower_mark_eV": -3.6, "upper_mark_eV": -0.7}}, "shares_within_0.3_eV_of_the_valence_band_top_percent": {"Te 5p": 74, "Ag 4d": 14, "Ba 5d": 5, "La 5d": 4, "La 4f": 2, "the rest": 2}, "shares_within_0.3_eV_of_the_conduction_band_bottom_percent": {"La 5d": 56, "Ba 5d": 28, "Te 5p": 7, "La 4f": 3, "Ag 4d": 1, "the rest": 5}, "shares_of_the_highest_filled_state_percent": {"Te 5p": 74, "Ag 4d": 15, "Ba 5d": 5, "La 5d": 3, "La 4f": 2, "the rest": 1}, "shares_of_the_lowest_empty_state_percent": {"La 5d": 57, "Ba 5d": 32, "Te 5p": 5, "the rest": 5}}, "structure": {"cell": {"a": 9.492, "b": 4.59, "c": 10.099, "beta": 103.83}, "sites": [["Ag", "2e", 0.0801, 0.25, 0.0812], ["Ba", "2e", 0.1893, 0.25, 0.7418], ["La", "2e", 0.6763, 0.25, 0.6649], ["Te", "2e", 0.0978, 0.25, 0.3683], ["Te", "2e", 0.5616, 0.25, 0.3337], ["Te", "2e", 0.766, 0.25, 0.9876]], "relaxed_in": "r²SCAN+rVV10", "starting_structure": "a calculated one from the Alexandria database"}, "ground_state": {"method": "r²SCAN+rVV10", "program": "our DFT code", "energy_above_hull_meV_per_atom": 24, "magnetic_order": "none"}, "notes_on_the_results": {"notes": ["Part of La 5d lies far down, among the s bands, which pull its lower mark down to −9.0 eV, and can pull its centre too, which comes out at −2.65 eV, so neither is given as a value.", "The highest energy at which Ba 5p holds most of the states is −13.11 eV, and the next band begins 2.05 eV above that.", "The remaining notes are on the crystal's structure and ground state.", "The crystal lies 24 meV per atom above another structure of this formula, one built by analogy with a form of BaYAgTe₃, in space group Cmcm."]}, "run_times": {"this_property": ["Our DFT code, r²SCAN+rVV10 single point with density of states, 2 runs (12 atoms, 54 k-points, 432-point k-mesh for the density of states): 45 to 54 s each on 16 vCPUs (AMD EPYC).", "Of these, the runs added for the analysis of the shells (methods run: r²SCAN+rVV10) used 12 vCPU-minutes.", "Of these, the runs added for the analysis of the band edges (methods run: r²SCAN+rVV10) used 14 vCPU-minutes.", "A calculation may also rest on runs that weren't added for it."]}}